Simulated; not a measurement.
{"series": "Capture at the levels of Os_Si in 4H-SiC", "what_changes": "the charge", "about": "These values are gathered from the members' own records, and the series may have further members that aren't given here. A pair of members is compared in the methods that have both. The methods disagree on it if two put it in opposite orders, each by more than any stated margin, and it's otherwise too close to tell if one is within that margin. Signs are counted likewise. A percentage is null where the mean size is within the margin. Agreement between methods doesn't show that they're right.", "quantities": [{"quantity": "the level above the valence band, in eV", "methods_and_checks": ["DFT, in supercells of 120 to 224 sites, with the screened hybrid HSE06, r²SCAN with 1/ε∞ of exact exchange (DD-r²SCAN), the middle-range hybrid HISS and plain r²SCAN. Each has its own band edges and its own curves, along the line between the two charges' minima. A small v is a vacancy. HSE06's levels passed their lab check, missing 55 measured ones, mostly in Si, Ge and GaN, by 0.13 eV on average (10% of the gap), while HISS's and r²SCAN's failed it. HSE06's differences within a host missed by 0.14 eV, nearly their own mean size, its only three in oxides were about 0.4 eV too shallow, and no gate oxide or silicon nitride was checked."], "members": [{"member": "(+2/+1)", "note": "It lies on the quasi-cubic site of Si.", "HSE06": 0.33, "DD-r²SCAN": 0.51, "HISS": 0.45, "r²SCAN": 0.14}, {"member": "(+1/0)", "note": "It lies on the quasi-cubic site of Si. Its own record has further notes.", "HSE06": 1.11, "DD-r²SCAN": 1.27, "HISS": 1.33, "r²SCAN": 0.83}, {"member": "(0/-1)", "note": "It lies on the hexagonal site of Si.", "HSE06": 2.81, "DD-r²SCAN": 2.97, "HISS": 3.15, "r²SCAN": 2.43}], "agreement": {"margin": 0.03, "all methods": {"on_each_member's_sign": {"agree": 3, "disagree": 0}, "on_each_pair's_order": {"agree": 3, "disagree": 0}}, "DD-r²SCAN against HSE06": {"on_each_member's_sign": {"agree": 3, "disagree": 0}, "on_each_pair's_order": {"agree": 3, "disagree": 0}, "mean_difference": 0.167, "mean_absolute_difference_as_percent_of_the_mean_size": 11.8, "mean_absolute_difference_in_changes_between_members_as_percent_of_their_mean_size": 0.8}, "HISS against HSE06": {"on_each_member's_sign": {"agree": 3, "disagree": 0}, "on_each_pair's_order": {"agree": 3, "disagree": 0}, "mean_difference": 0.227, "mean_absolute_difference_as_percent_of_the_mean_size": 16.0, "mean_absolute_difference_in_changes_between_members_as_percent_of_their_mean_size": 8.9}, "r²SCAN against HSE06": {"on_each_member's_sign": {"agree": 3, "disagree": 0}, "on_each_pair's_order": {"agree": 3, "disagree": 0}, "mean_difference": -0.283, "mean_absolute_difference_as_percent_of_the_mean_size": 20.0, "mean_absolute_difference_in_changes_between_members_as_percent_of_their_mean_size": 7.7}}}, {"quantity": "the mean of the two charges' relaxation energies, in eV", "methods_and_checks": ["DFT, in supercells of 120 to 224 sites, with the screened hybrid HSE06, r²SCAN with 1/ε∞ of exact exchange (DD-r²SCAN), the middle-range hybrid HISS and plain r²SCAN. Each has its own band edges and its own curves, along the line between the two charges' minima. A small v is a vacancy. These missed their lab check: 20 in HSE06, mostly in GaN, were too large by 0.17 eV on average (53% of their mean), as an offset and not a factor, though changes within a host were good to 28%."], "members": [{"member": "(+2/+1)", "note": "It lies on the quasi-cubic site of Si.", "HSE06": 0.26, "DD-r²SCAN": 0.26, "HISS": 0.28, "r²SCAN": 0.23}, {"member": "(+1/0)", "note": "It lies on the quasi-cubic site of Si. Its own record has further notes.", "HSE06": 0.24, "DD-r²SCAN": 0.25, "HISS": 0.27, "r²SCAN": 0.23}, {"member": "(0/-1)", "note": "It lies on the hexagonal site of Si.", "HSE06": 0.26, "DD-r²SCAN": 0.28, "HISS": 0.3, "r²SCAN": 0.24}], "agreement": {"margin": 0.03, "all methods": {"on_each_member's_sign": {"agree": 3, "disagree": 0}, "on_each_pair's_order": {"agree": 0, "disagree": 0, "too_close_to_tell": 3}}, "DD-r²SCAN against HSE06": {"on_each_member's_sign": {"agree": 3, "disagree": 0}, "on_each_pair's_order": {"agree": 0, "disagree": 0, "too_close_to_tell": 3}, "mean_difference": 0.01, "mean_absolute_difference_as_percent_of_the_mean_size": 3.9, "mean_absolute_difference_in_changes_between_members_as_percent_of_their_mean_size": null}, "HISS against HSE06": {"on_each_member's_sign": {"agree": 3, "disagree": 0}, "on_each_pair's_order": {"agree": 0, "disagree": 0, "too_close_to_tell": 3}, "mean_difference": 0.03, "mean_absolute_difference_as_percent_of_the_mean_size": 11.8, "mean_absolute_difference_in_changes_between_members_as_percent_of_their_mean_size": null}, "r²SCAN against HSE06": {"on_each_member's_sign": {"agree": 3, "disagree": 0}, "on_each_pair's_order": {"agree": 0, "disagree": 0, "too_close_to_tell": 3}, "mean_difference": -0.02, "mean_absolute_difference_as_percent_of_the_mean_size": 7.9, "mean_absolute_difference_in_changes_between_members_as_percent_of_their_mean_size": null}}}, {"quantity": "the classical barrier to capturing a hole, in eV, where the level is in the gap and the curves give one under 2.5", "methods_and_checks": ["DFT, in supercells of 120 to 224 sites, with the screened hybrid HSE06, r²SCAN with 1/ε∞ of exact exchange (DD-r²SCAN), the middle-range hybrid HISS and plain r²SCAN. Each has its own band edges and its own curves, along the line between the two charges' minima. A small v is a vacancy. These missed their lab check: half of 16 in HSE06 were 0.12 to 2.3 eV where the measured activation energy is under 0.09, so a high one doesn't show that the real capture is slow."], "members": [{"member": "(+2/+1)", "note": "It lies on the quasi-cubic site of Si.", "HSE06": 0.01, "DD-r²SCAN": 0.06, "HISS": 0.03, "r²SCAN": 0.01}, {"member": "(+1/0)", "note": "It lies on the quasi-cubic site of Si. Its own record has further notes. HSE06's, DD-r²SCAN's, HISS's and r²SCAN's rest on an extended curve."}, {"member": "(0/-1)", "note": "It lies on the hexagonal site of Si. HSE06's is over 2.5."}]}]}